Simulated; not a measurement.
{"material": "amorphous Sn₅₁In₄₉ oxide", "family": "amorphous oxide semiconductors", "design": {"base": "Sn", "second": "In", "second_percent": 49, "third": null, "third_percent": 0, "fourth": null, "fourth_percent": 0}, "nominal_atomic_percent": {"In": 17.79, "O": 63.7, "Sn": 18.51}, "method": "The learned potential PET-MAD-S 1.6 cooled 6 melts of about 101 atoms (starting temperature 3600 to 3900 K) at 79 to 250 K/ps, with its pressure corrected to DFT's, to 45% of their starting temperature, and then to 300 K in a few ps. r²SCAN+rVV10 then relaxed each glass's atoms and volume at 0 K. Springs kept the hot anions from pairing. So fast a quench leaves more disorder than a real glass has, and the composition may really crystallise or unmix. VASP then calculated the cells in r²SCAN+rVV10 at one k-point, without spin. A cell counts as relaxed if no force is over 0.15 eV/Å. A learned potential proposes how the ions follow a strain or a field, and directions in which it slides are pinned. That can leave one cell's modulus a fifth too high. The moduli are Voigt's averages, an upper bound. Neighbours are counted within 1.32 times the cation's usual distance to its three nearest anions, and their means are over the cations. The mean bond length averages each kind of bond's median. The formation energy is from the elements' crystals and molecules, whose runs had their own cutoff and k-meshes, with no correction. The electrons' responses are plain r²SCAN's. ε∞ is from our DFT code, by perturbation theory on a 3×3×3 mesh, with the cells as VASP had relaxed them. The ions' part of κ is VASP's, with Born charges from a finite field at one k-point. The spectrum is VASP's, of independent electrons on a 3×3×3 mesh, with the empty bands raised by HSE06's shift. Tauc's line is fitted where α is 30,000 to 200,000 per cm, and no gap is given where it ends well below the cells' lowest transitions. The index is at 633 nm, from our DFT code's ε∞, with that spectrum's dispersion.", "check_against_measurements": {"summary": "Against measurements on dense films and bulk glasses of oxides and oxynitrides, this method's mean error, and its root-mean-square error in a change, were: density 1% low and 5% (45 cases); Young's modulus 18% low and 21% (29 cases); index 1% high and 3% (34 cases); dielectric constant κ 3% low and 37% (76 cases); Tauc gap 13% low and 23% (31 cases, and 1 with no value). Over amorphous materials of all sorts, they were 1% high and 2% for 50 bond lengths, and 1% high and 13% for 53 coordination numbers. No formation energy or thermal conductivity was compared. Those cases had ε∞ from VASP's finite field at one k-point, so the index and κ with our DFT code's ε∞ haven't been compared with measurements.", "properties": {"density": {"bar": "met", "least_change_taken_as_resolved": "12%"}, "Young's modulus": {"bar": "missed, with an error in a change of 21% (23% among films), against a bar of 11% and 64% for predicting no change", "least_change_taken_as_resolved": "26%"}, "refractive index": {"bar": "missed, with an error in a change of 4.1% among films, against a bar of 3.5% and 19% for predicting no change", "least_change_taken_as_resolved": "7%"}, "dielectric constant κ": {"bar": "missed, with an error in a change of 37% (45% among films), against a bar of 15% and 90% for predicting no change", "least_change_taken_as_resolved": "57%"}, "mean bond length": {"bar": "missed, with an error in a change of 2.7% among films, against a bar of 2% and 22% for predicting no change", "least_change_taken_as_resolved": "4%"}, "mean coordination number": {"bar": "missed, with an error in a change of 13% (15% among films), against a bar of 10% and 69% for predicting no change", "least_change_taken_as_resolved": "17%"}}}, "density_g_per_cm3": {"mean": 6.697, "standard_error": 0.051, "cells": 6}, "youngs_modulus_gpa": {"mean": 114.508, "standard_error": 4.346, "cells": 6}, "refractive_index": {"mean": 2.161, "standard_error": 0.017, "cells": 4}, "static_dielectric_constant": {"mean": 15.318, "standard_error": 0.785, "cells": 4}, "mean_coordination": {"mean": 5.745, "standard_error": 0.031, "cells": 6}, "mean_bond_length_angstrom": {"mean": 2.106, "standard_error": 0.002, "cells": 6}, "formation_energy_ev_per_atom": {"mean": -1.775, "standard_error": 0.004, "cells": 6}, "reuss_lower_bound_on_youngs_modulus_gpa": 105.301, "neighbours": {"In": {"O": {"number": 5.787, "median_distance_angstrom": 2.159}}, "O": {"In": {"number": 1.619, "median_distance_angstrom": 2.159}, "Sn": {"number": 1.655, "median_distance_angstrom": 2.054}}, "Sn": {"O": {"number": 5.705, "median_distance_angstrom": 2.054}}}, "notes_on_the_results": {"remarks": ["1 of the 6 melts showed Bragg peaks at first, and ended amorphous only when cooled again, faster.", "HSE06's highest filled and lowest empty levels at Γ, which may be a defect's, lie 2.21, 2.06, 1.83, 2.23 eV apart in the cells. It puts the six levels on each side of the gap 1.08 eV further apart, on average, than r²SCAN does.", "No Tauc gap is given, since the fitted line ends below the cells' lowest transitions.", "The cells' own indices are 2.128, 2.204, 2.169, 2.141, and those cells' mean density is 6.710 g/cm³."]}, "run_times": ["r²SCAN response to a field in our DFT code, 4 runs (99 to 102 atoms): 29 to 30 s each on one H100."]}